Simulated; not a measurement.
{"series": "Capture at the levels of Fe_Si in 3C-SiC", "what_changes": "the charge", "about": "These values are gathered from the members' own records, and the series may have further members that aren't given here. A pair of members is compared in the methods that have both. The methods disagree on it if two put it in opposite orders, each by more than any stated margin, and it's otherwise too close to tell if one is within that margin. Signs are counted likewise. A percentage is null where the mean size is within the margin. Agreement between methods doesn't show that they're right.", "quantities": [{"quantity": "the level above the valence band, in eV", "methods_and_checks": ["DFT, in supercells of 120 to 224 sites, with the screened hybrid HSE06, r²SCAN with 1/ε∞ of exact exchange (DD-r²SCAN), the middle-range hybrid HISS and plain r²SCAN. Each has its own band edges and its own curves, along the line between the two charges' minima. A small v is a vacancy. HSE06's levels passed their lab check, missing 55 measured ones, mostly in Si, Ge and GaN, by 0.13 eV on average (10% of the gap), while HISS's and r²SCAN's failed it. HSE06's differences within a host missed by 0.14 eV, nearly their own mean size, its only three in oxides were about 0.4 eV too shallow, and no gate oxide or silicon nitride was checked."], "members": [{"member": "(+2/+1)", "note": "Its own record has further notes. It's outside the gap in r²SCAN.", "HSE06": 0.14, "DD-r²SCAN": 0.38, "HISS": 0.17, "r²SCAN": -0.02}, {"member": "(+1/0)", "note": "Its own record has further notes.", "HSE06": 0.55, "DD-r²SCAN": 0.69}, {"member": "(0/-1)", "HSE06": 0.97, "DD-r²SCAN": 1.12, "HISS": 1.09, "r²SCAN": 0.92}]}, {"quantity": "the mean of the two charges' relaxation energies, in eV", "methods_and_checks": ["DFT, in supercells of 120 to 224 sites, with the screened hybrid HSE06, r²SCAN with 1/ε∞ of exact exchange (DD-r²SCAN), the middle-range hybrid HISS and plain r²SCAN. Each has its own band edges and its own curves, along the line between the two charges' minima. A small v is a vacancy. These missed their lab check: 20 in HSE06, mostly in GaN, were too large by 0.17 eV on average (53% of their mean), as an offset and not a factor, though changes within a host were good to 28%."], "members": [{"member": "(+2/+1)", "note": "Its own record has further notes.", "HISS": 0.19, "r²SCAN": 0.16}, {"member": "(+1/0)", "note": "Its own record has further notes.", "HSE06": 0.29, "DD-r²SCAN": 0.29, "HISS": 0.32, "r²SCAN": 0.28}, {"member": "(0/-1)", "HSE06": 0.28, "DD-r²SCAN": 0.29, "HISS": 0.32, "r²SCAN": 0.28}]}, {"quantity": "the classical barrier to capturing an electron, in eV, where the level is in the gap and the curves give one under 2.5", "methods_and_checks": ["DFT, in supercells of 120 to 224 sites, with the screened hybrid HSE06, r²SCAN with 1/ε∞ of exact exchange (DD-r²SCAN), the middle-range hybrid HISS and plain r²SCAN. Each has its own band edges and its own curves, along the line between the two charges' minima. A small v is a vacancy. These missed their lab check: half of 16 in HSE06 were 0.12 to 2.3 eV where the measured activation energy is under 0.09, so a high one doesn't show that the real capture is slow."], "members": [{"member": "(+2/+1)", "note": "Its own record has further notes. HSE06's is over 2.5."}, {"member": "(+1/0)", "note": "Its own record has further notes. HSE06's, DD-r²SCAN's, HISS's and r²SCAN's rest on an extended curve."}, {"member": "(0/-1)"}]}, {"quantity": "the classical barrier to capturing a hole, in eV, where the level is in the gap and the curves give one under 2.5", "methods_and_checks": ["DFT, in supercells of 120 to 224 sites, with the screened hybrid HSE06, r²SCAN with 1/ε∞ of exact exchange (DD-r²SCAN), the middle-range hybrid HISS and plain r²SCAN. Each has its own band edges and its own curves, along the line between the two charges' minima. A small v is a vacancy. These missed their lab check: half of 16 in HSE06 were 0.12 to 2.3 eV where the measured activation energy is under 0.09, so a high one doesn't show that the real capture is slow."], "members": [{"member": "(+2/+1)", "note": "Its own record has further notes.", "HSE06": 0.0, "DD-r²SCAN": 0.06, "HISS": 0.0}, {"member": "(+1/0)", "note": "Its own record has further notes. HSE06's, DD-r²SCAN's, HISS's and r²SCAN's rest on an extended curve.", "HSE06": 0.08, "r²SCAN": 0.08}, {"member": "(0/-1)", "note": "HSE06's, DD-r²SCAN's, HISS's and r²SCAN's rest on an extended curve."}]}]}